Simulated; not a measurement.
{"formula": "TlAgMnCl5", "space_group": "P-1", "property": "electric field gradients and quadrupole couplings", "method": {"name": "r²SCAN+U+rVV10 (U = 1.7 eV on Mn)", "program": "dft", "known_error": "In our tests on 74 crystals, none a known magnet or with a U, 83 quadrupole couplings lay typically 10% from the measured ones, but small ones can be far off, and in four salts with nearly degenerate d orbitals Fe's Mössbauer splittings were mostly 1.6 to 3 times too large."}, "notes": ["The gradients are for atoms at rest. Vzz is the tensor's principal value of largest size. A coupling is the size of eQVzz/h, for the isotope's tabulated quadrupole moment Q (Stone, IAEA, INDC(NDS)-0833, 2021). A site's number counts its element's sites in the structure's order.", "Spin–orbit coupling is left out, which can move the gradients at and beside Tl. In our tests it moved some heavy elements' by next to nothing, and Bi's in Bi₂Se₃ by over half.", "We haven't compared a gradient at Tl with measurement, so the known error doesn't cover it.", "The gradients are those of the magnetic state, whose order, uneven filling of the orbitals or slight distortion can give a site a gradient or an asymmetry that the structure's symmetry forbids. Where it makes a site's atoms differ, the largest is given. An NQR line leaves out the hyperfine field of that order, which would split it.", "The remaining notes are on the crystal's structure and ground state.", "In our tests on five chlorides and bromides, the gap in r²SCAN with a U was up to 1.5 eV too narrow.", "r²SCAN+U+rVV10 can choose the wrong magnetic order, or give one to a crystal that really has none."], "caution": "The crystal's structure or ground state is in some doubt; see the notes after the results.", "values": {"sites": {"Tl": {"Vzz_1e21_V_per_m2": 5.2, "asymmetry": 0.32}, "Ag1": {"Vzz_1e21_V_per_m2": -2.5, "asymmetry": 0.76}, "Ag2": {"Vzz_1e21_V_per_m2": -3.39, "asymmetry": 0.36}, "Mn": {"Vzz_1e21_V_per_m2": 1.18, "asymmetry": 0.44, "isotope": "55Mn", "quadrupole_coupling_size_MHz": 9.44, "highest_NQR_line_MHz": 2.74}, "Cl1": {"Vzz_1e21_V_per_m2": 14.8, "asymmetry": 0.22, "Vzz_axis": "towards a neighbouring Ag", "isotope": "35Cl", "quadrupole_coupling_size_MHz": 29.3, "highest_NQR_line_MHz": 14.8}, "Cl2": {"Vzz_1e21_V_per_m2": 14.0, "asymmetry": 0.73, "Vzz_axis": "towards a neighbouring Ag", "isotope": "35Cl", "quadrupole_coupling_size_MHz": 27.6, "highest_NQR_line_MHz": 15.0}, "Cl3": {"Vzz_1e21_V_per_m2": 15.7, "asymmetry": 0.14, "Vzz_axis": "towards a neighbouring Ag", "isotope": "35Cl", "quadrupole_coupling_size_MHz": 31.0, "highest_NQR_line_MHz": 15.5}, "Cl4": {"Vzz_1e21_V_per_m2": -6.47, "asymmetry": 0.3, "Vzz_axis": "at 82° to its shortest bond (to Mn)", "isotope": "35Cl", "quadrupole_coupling_size_MHz": 12.8, "highest_NQR_line_MHz": 6.48}, "Cl5": {"Vzz_1e21_V_per_m2": -8.53, "asymmetry": 0.66, "Vzz_axis": "at 87° to its shortest bond (to Ag)", "isotope": "35Cl", "quadrupole_coupling_size_MHz": 16.8, "highest_NQR_line_MHz": 9.02}}}, "structure": {"cell": {"a": 6.976, "b": 7.419, "c": 9.111, "alpha": 101.29, "beta": 103.22, "gamma": 115.1}, "sites": [["Tl", "2i", 0.2148, 0.5854, 0.8186], ["Ag", "1a", 0, 0, 0], ["Ag", "1h", 0.5, 0.5, 0.5], ["Mn", "2i", 0.4888, 0.1552, 0.678], ["Cl", "2i", 0.1696, 0.8226, 0.1464], ["Cl", "2i", 0.1871, 0.2009, 0.5105], ["Cl", "2i", 0.3069, 0.0877, 0.8773], ["Cl", "2i", 0.3086, 0.7754, 0.5265], ["Cl", "2i", 0.3133, 0.4423, 0.2071]], "relaxed_in": "r²SCAN+U+rVV10 (U = 1.7 eV on Mn)", "starting_structure": "a calculated one from the Alexandria database"}, "ground_state": {"method": "r²SCAN+U+rVV10", "program": "dft", "energy_above_hull_meV_per_atom": 49, "magnetic_order": "antiferromagnetic", "kind_of_order_is_decided_in_this_method": false}, "notes_on_the_results": {"notes": ["By Löwdin's projections, Cl1's p orbital along the axis of Vzz holds 1.71 electrons, and the two across it 1.90 each on average; Cl2's p orbital along the axis of Vzz holds 1.67 electrons, and the two across it 1.90 each on average; Cl3's p orbital along the axis of Vzz holds 1.71 electrons, and the two across it 1.91 each on average. These counts move charge from anions to cations, so they compare only between sites with like neighbours, and to about 0.03 electron. In our tests such counts followed large changes of a gradient, but not always those of about 10%.", "The remaining notes are on the crystal's structure and ground state.", "The crystal's relaxation began in space group C2/c with 16 atoms in the primitive cell, and didn't keep that symmetry.", "The magnetic order is undecided, since a start with parallel spins from this structure ends lower.", "Against the structure on which the magnetic orders were first compared, the lowest one's relaxation strains the crystal by up to 4.2% and shifts atoms by up to 1.20 Å.", "Relaxed from the crystal's structure, a start with parallel spins ends as low or lower, so the magnetic order is in doubt.", "The electrons with a U may settle in several states, and this is the lowest that a search found in this cell.", "The ground state's band edges weren't searched for again with spin–orbit coupling, so its gap with that may be too wide."]}, "run_times": {"this_property": ["r²SCAN+U+rVV10 single point with electric field gradients (32 atoms, 60 k-points, spin-polarised): 3.6 min on 16 vCPUs (Intel Xeon).", "r²SCAN+U+rVV10 single point (32 atoms, 60 k-points, spin-polarised): 4.6 min on 16 vCPUs (Intel Xeon).", "Together these used 2.2 vCPU-hours."]}}